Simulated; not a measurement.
{"formula": "Zr2As", "space_group": "Pnma", "property": "orbital make-up of the electronic states", "method": {"name": "r²SCAN, with Löwdin's projections of the states", "program": "our DFT code", "known_error": "In our tests on 61 crystals, our DFT code and VASP agreed within 0.05 eV on a centre and 1 point on a share nine times in ten, but another choice of orbitals often changes a share by 10 to 60% of itself, and typically moves a centre by 0.1 eV, or by 0.3 for an early metal's d and 0.7 for a metal's p."}, "notes": ["Our DFT code projects the states on free atoms' orbitals, made orthogonal by Löwdin's method, and our own script averages over energy, so counts and shares are approximate.", "A shell's centre is the mean energy of the middle 80% of its filled states, over all its element's atoms, and its marks are the means around their 10% and 90% points. Its count includes its share of the bonds, so a formally empty shell has one too.", "Energies are from the Fermi level, and states are counted down to −17 eV. A shell may have gaps between its marks, so its centre is a mean and needn't be a level. Weight in a distant band can pull a mark far out, and the centre too.", "Densities of states are of both spins, and are converged to about 5%, except beside narrow peaks and in dips. Those at the Fermi level are averaged over about 0.1 eV, so beside a steep edge they take in its tail.", "The rest of the states lies in shells that aren't named, such as most elements' outer s, or in no orbital, as between the atoms. Most metals' empty p shells aren't projected on, so their neighbours' counts and shares take in part of that weight."], "caution": "The crystal's structure or ground state is in some doubt; see the notes after the results.", "structure": {"cell": {"a": 7.163, "b": 3.751, "c": 8.902}, "sites": [["Zr", "4c", 0.0382, 0.25, 0.1679], ["Zr", "4c", 0.1397, 0.25, 0.5606], ["As", "4c", 0.2535, 0.25, 0.8571]], "relaxed_in": "r²SCAN", "starting_structure": "a calculated one from the Alexandria database"}, "values": {"filled_shells": {"Zr 4d": {"electrons_per_atom": 3.2, "centre_eV": -1.69, "lower_mark_eV": -5.5, "upper_mark_eV": -0.3}, "As 4s": {"electrons_per_atom": 1.5, "centre_eV": -11.63, "lower_mark_eV": -12.1, "upper_mark_eV": -10.4}, "As 4p": {"electrons_per_atom": 3.7, "centre_eV": -3.83, "lower_mark_eV": -5.1, "upper_mark_eV": -2.3}}, "states_at_the_fermi_level_per_eV_per_atom": 0.72, "mean_states_per_eV_per_atom_in_ranges_from_the_fermi_level": {"−1.5 to 0 eV": 1.07, "−0.3 to 0 eV": 0.86, "0 to 0.3 eV": 0.47, "0 to 1.5 eV": 0.45}, "shares_at_the_fermi_level_percent": {"Zr 4d": 87, "As 4p": 5, "As 4s": 1, "the rest": 8}, "states_at_the_fermi_level_per_eV_per_atom_of_its_element": {"Zr 4d": 0.93, "As 4s": 0.013, "As 4p": 0.1}}, "ground_state": {"method": "r²SCAN", "program": "our DFT code", "energy_above_hull_meV_per_atom": 11, "magnetic_order": "none"}, "notes_on_the_results": {"notes": ["Within 1.5 eV of the Fermi level the density of states, per eV and atom and averaged over about 0.1 eV, is highest (1.57) at −1.10 eV. It stays above half of that from −1.33 to −0.03 eV. Within 1.5 eV of the Fermi level it is lowest (0.26) at +0.40 eV.", "The remaining notes are on the crystal's structure and ground state.", "Another structure of this formula, one built by analogy with a form of Hf₂As, in space group Pnnm, lies 9 meV per atom below the crystal."]}, "run_times": {"this_property": ["Our DFT code, r²SCAN single point with density of states (12 atoms, 200 k-points, 1,296-point k-mesh for the density of states): 31 s on 16 vCPUs (AMD EPYC)."]}}